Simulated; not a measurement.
{"formula": "TiNb5Pt2", "space_group": "P-4m2", "property": "optical response and colour of a metal", "method": {"name": "r²SCAN", "program": "dft", "known_error": "In our tests on 21 metals, its reflectance near 633 nm missed the measured one by 4 percentage points in the median, but by 19 to 28 in copper, TiN and AuAl₂, and in an earlier test by 38 in VN."}, "notes": ["The spectrum is that of independent particles, without local fields or spin–orbit coupling. The free electrons' damping isn't calculated, but taken as 0.1 eV. The transitions between bands are smeared by 0.1 eV, and their lifetimes, which would smooth peaks and dips, are left out.", "A reflectance is a flat surface's at normal incidence, and the colour is that of its mirror reflection in daylight. They and ε are means over polarisations. The film is free-standing and has that mean ε, and the sunlight is AM1.5G. The sphere is far smaller than the wavelength, and a value for a range is a mean over photon energy.", "The lowest plasmon is taken as the first energy at which ε₁ rises through zero with an ε₂ under 2, or under 5 if that zero is sharp. The strongest peak of energy loss can lie far higher. Over 8 eV ε₁ often grazes zero, so the plasmon can be many eV wide, and another zero could have counted. Its energy hasn't been tested against measurement."], "values": {"unscreened_plasma_energy_of_free_electrons_eV": 2.78, "polarisation_of_plasmon_and_onset": "none, as they are those of the mean ε", "lowest_plasmon_eV": 13.82, "interband_onset_eV": null, "reflectance_percent": {"450 nm": 64, "550 nm": 67, "633 nm": 66, "650 nm": 66}, "permittivity_at_633_nm": {"ε1": -6.0, "ε2": 37}, "interband_ε2": {"0.5 eV": 122, "0.75 eV": 79, "1 eV": 59, "1.25 eV": 55, "1.5 eV": 46, "2 eV": 37, "3 eV": 16, "5 eV": 13}, "plasmonic_quality_−ε1/ε2_at_633_nm": 0.16, "colour_CIELAB": {"L*": 85, "a*": -1, "b*": 1, "C*": 2}, "sunlight_absorbed_by_an_opaque_piece_percent": 33, "daylight_through_a_10_nm_film_percent": 12, "width_of_hyperbolic_range_eV": 0.0, "absorption_of_a_small_sphere_in_water_um2_per_um3": {"400 to 700 nm": 10, "700 to 1350 nm": 2.9}, "mean_interband_ε2_from_800_to_2500_nm": 68}, "structure": {"cell": {"a": 5.152, "c": 5.137}, "sites": [["Ti", "1a", 0, 0, 0], ["Nb", "1d", 0, 0, 0.5], ["Nb", "4k", 0.2496, 0.5, 0.2516], ["Pt", "2g", 0, 0.5, 0.7593]], "relaxed_in": "r²SCAN", "starting_structure": "a calculated one from the Open Quantum Materials Database"}, "ground_state": {"method": "r²SCAN", "program": "dft", "energy_above_hull_meV_per_atom": 0, "magnetic_order": "none"}, "notes_on_the_results": {"notes": ["The mean ε₁ first rises through zero at 0.32 eV, but with an ε₂ of 183 that is too damped to count as a plasmon. The lowest zero that is sharp, or has little loss, is the plasmon at 13.82 eV.", "Up to 8 eV, the mean ε₂ of the transitions between bands has a local peak of 14 at 4.6 eV. It is already over 1 at 0.3 eV, the lowest energy that is looked at, so no onset is given. A clear window, in which it stays under 1 just above the plasmon, is looked for only where the plasmon lies under 5 eV.", "The absorption of a small sphere of it in water has no strong, clear peak between 0.5 and 5 eV, but rises to 42 μm² per μm³ by 5 eV. The sphere's plasmon needs ε₁ near −3.5 and a small ε₂.", "From 0.3 eV, the lowest energy that is looked at, to 0.96 eV, ε₁ is negative for one polarisation and positive for another, and that is the widest of several such stretches. But to count as hyperbolic it has to be larger in size than ε₂ in both, and no such range is 0.05 eV wide. Within that stretch it comes nearest at 0.59 eV, where ε is −13 + 107i across c and 15 + 113i along c."]}, "run_times": {"this_property": ["r²SCAN single point with independent-particle optics (8 atoms, 432 k-points, 81 empty bands): 23 min on 4 vCPUs (AMD EPYC)."]}}